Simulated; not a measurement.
{"formula": "Ti2MnPt", "space_group": "P4/mmm", "property": "Bader charges", "method": {"name": "r²SCAN, with Bader's analysis of the density", "program": "our DFT code", "known_error": "In our tests on over 100 crystals, our DFT code's and VASP's mean charges of an element differed by 0.01 e in the median, and by about 0.3 e at most, in perchlorates, where our DFT code's match a calculation with all the electrons."}, "notes": ["A Bader charge is not an oxidation state: in a salt it's usually smaller, and in an alloy it also counts how the atoms share the space.", "Our own script averages the atoms' charges, and gives any maximum of the density on a bond between two like atoms of a non-metal or metalloid to those atoms.", "Electrons between the atoms, as in an electride, count as an atom's unless the density has a maximum there.", "The values leave out spin–orbit coupling."], "caution": "The crystal's structure or ground state is in some doubt; see the notes after the results.", "values": {"mean_charges_e": {"Ti": 1.35, "Mn": -1.04, "Pt": -1.67}, "mean_basin_volumes_Å3": {"Ti": 9.6, "Mn": 16.1, "Pt": 21.7}}, "structure": {"cell": {"a": 3.076, "c": 6.031}, "sites": [["Ti", "2g", 0, 0, 0.232], ["Mn", "1c", 0.5, 0.5, 0], ["Pt", "1d", 0.5, 0.5, 0.5]], "relaxed_in": "r²SCAN", "starting_structure": "a calculated one from the Open Quantum Materials Database"}, "ground_state": {"method": "r²SCAN", "program": "our DFT code", "energy_above_hull_meV_per_atom": 21, "magnetic_order": "none"}, "notes_on_the_results": {"notes": ["The remaining notes are on the crystal's structure and ground state.", "Learned potentials relaxed some other structures of this formula and put them higher, and DFT didn't calculate them, so one may still be lower."]}, "run_times": {"this_property": ["Our DFT code, r²SCAN single point with Bader charges (4 atoms, 3,584 k-points): 24 s on 4 vCPUs (AMD EPYC)."]}}